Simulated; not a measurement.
{"formula": "KMnF3", "space_group": "Pm-3m", "property": "relaxed structure and ground state", "method": {"name": "LDA", "program": "dft", "in_general": "The crystal is relaxed with density functional theory in a plane-wave PAW code, using LDA, the local density approximation, with spin. DFT starts from a learned potential's guess (PET-MAD or PET-OMat) where that lies near the starting structure, and from the starting structure too where the guess goes far. A few collinear magnetic orders are tried wherever a moment survives, and the relaxation keeps the starting symmetry unless such an order lowers it. All this is at 0 K, for perfectly ordered crystals, without zero-point energy, spin–orbit coupling, a Hubbard U or long-range dispersion forces.", "caveats": ["Its PAW files were made for PBE, and in tests two programs' LDA formation energies typically differed by 0.01 eV per atom, and by 0.02 in oxides."]}, "structure": {"cell": {"a": 4.078}, "sites": [["K", "1a", 0, 0, 0], ["Mn", "1b", 0.5, 0.5, 0.5], ["F", "3c", 0, 0.5, 0.5]], "relaxed_in": "LDA", "starting_structure": "a measured one from the Crystallography Open Database", "before_relaxation": {"space_group": "Pm-3m", "cell": {"a": 4.189}, "sites": [["K", "1a", 0, 0, 0], ["Mn", "1b", 0.5, 0.5, 0.5], ["F", "3c", 0, 0.5, 0.5]]}}, "values": {"volume_Å3_per_atom": 13.56, "density_g_per_cm3": 3.7, "formation_energy_eV_per_atom": -2.605, "band_gap_eV": 1.95, "least_direct_gap_eV": 2.19, "magnetic_order": "antiferromagnetic", "net_spin_moment_μB_per_formula_unit": 0.0, "largest_atomic_spin_moment_μB": 3.97}, "measured": ["Measured at 298 K: a = 4.189 Å (Ivanov et al., Acta Crystallographica B, 2004; COD 2102562). The relaxed volume is 7.7% smaller."], "notes_on_the_results": {"notes": ["Relaxed KMnF₃: space group Pm-3m, 5 atoms in the primitive cell, 13.56 Å³ per atom, 3.70 g/cm³", "Neighbours: K has 12 F at 2.88 Å [KF₁₂ cuboctahedron]. Mn has 6 F at 2.04 Å [MnF₆ octahedron]. F has 2 Mn at 2.04 Å (180° apart) and 4 K at 2.88 Å. The shortest K–Mn distance is 3.53 Å.", "Formation energy: −2.605 eV per atom, from bcc K (space group Im-3m), α-Mn (space group I-43m) and F₂ molecules.", "Magnetism: antiferromagnetic, with no net moment. Spins are opposed in all of the Mn–Mn pairs at 4.08 Å and in none at 5.77 Å. The spins form alternating (111) layers, 2.4 Å apart. The pairs that F bridges at over 140° are Mn–F–Mn at 4.08 Å (180°), all opposed. The moments within atomic spheres, whose radii are about 0.4 of each atom's shortest bond and so grow with it, are Mn ±3.97 μB.", "This is the lowest state found from four collinear starts. On the structure relaxed from parallel spins, rougher runs with fewer k-points give the states these energies in meV per Mn, by the share of Mn–Mn pairs that are opposed: this order (all at 4.10 Å), −129; 2/3 at 4.10 Å, −90; 1/3 at 4.10 Å, −47; parallel, 0. With each relaxed and with the full k-points, this state lies 133 meV per Mn below parallel spins.", "Band gap (LDA): 1.95 eV, indirect. The least direct gap is 2.19 eV. That is in the zone of the magnetic cell, which is twice as large as the crystal's primitive cell and folds its bands."]}, "run_times": {"this_calculation": ["LDA single point, 8 runs (spin-polarised): from 3 s (5 atoms, 128 k-points) to 5 s (10 atoms, 128 k-points, light settings) on 4 vCPUs (AMD EPYC), summing to 33 s.", "LDA relaxation, 2 runs (spin-polarised): 5 s (5 atoms, 256 k-points, 6 steps) and 5 s (10 atoms, 4×4×4 k-mesh, 5 steps) on 4 vCPUs (AMD EPYC).", "LDA single point with band energies, 3 runs (10 atoms, 7×7×7 k-mesh, spin-polarised): from 5 s (bands at 12 k-points) to 7 s (bands at 33 k-points) on 4 vCPUs (AMD EPYC), summing to 17 s.", "Together these used 4.0 vCPU-minutes."]}}